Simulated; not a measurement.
{"formula": "Ir6ZnGa5", "space_group": "Cmmm", "property": "Mössbauer parameters", "of": {"nucleus": "193Ir"}, "method": {"name": "r²SCAN", "program": "dft", "known_error": "These runs use's own PAW data, which differ from the ground state's."}, "notes": ["Spin–orbit coupling is left out, which can move the gradients at and beside Ir. In our tests it moved some heavy elements' by next to nothing, and Bi's in Bi₂Se₃ by over half."], "caution": "Some of these results are doubtful; see the notes after them.", "structure": {"cell": {"a": 4.267, "b": 12.807, "c": 6.035}, "sites": [["Ir", "4k", 0, 0, 0.2544], ["Ir", "8n", 0, 0.3316, 0.2503], ["Zn", "2b", 0.5, 0, 0], ["Ga", "2c", 0.5, 0, 0.5], ["Ga", "4i", 0, 0.1634, 0], ["Ga", "4j", 0, 0.1669, 0.5]], "relaxed_in": "r²SCAN", "starting_structure": "a guess, made by putting other elements into a known structure and scaling its cell"}, "values": {"sites": {"Ir1": {"isomer_shift_mm_per_s": -1.26, "quadrupole_splitting_mm_per_s": 0.37, "Vzz_1e21_V_per_m2": 2.37, "asymmetry": 0.21, "Vzz_axis": "along b"}, "Ir2": {"isomer_shift_mm_per_s": -1.26, "quadrupole_splitting_mm_per_s": -0.33, "Vzz_1e21_V_per_m2": -2.07, "asymmetry": 0.43, "Vzz_axis": "along its bonds to Ga and Zn"}}, "mean_isomer_shift_mm_per_s": -1.26}, "ground_state": {"method": "r²SCAN", "program": "dft", "energy_above_hull_meV_per_atom": 0, "magnetic_order": "none"}, "notes_on_the_results": {"notes": ["The parameters are for atoms at rest. Velocities are for the γ ray of 73 keV. The splitting has the sign of eQVzz, for the ground level's tabulated quadrupole moment Q of +751 mb (Stone, IAEA, INDC(NDS)-0833, 2021). A site's number counts its element's sites in the structure's order.", "At Ir1, a coarser mesh of k-points changes the quadrupole splitting by 0.03 mm/s.", "At Ir2, a coarser mesh of k-points changes the quadrupole splitting by 0.03 mm/s.", "By Löwdin's projections in the DFT code, Ir1's d orbitals hold 8.22 electrons, and dxy + dx²−y² − (dxz + dyz)/2 − dz² is +0.05, with z along the axis of Vzz; Ir2's d orbitals hold 8.18 electrons, and dxy + dx²−y² − (dxz + dyz)/2 − dz² is −0.05, with z along the axis of Vzz. These counts move charge from anions to cations, so they compare only between sites with like neighbours, and to about 0.03 electron. A positive imbalance makes Vzz more positive, but uneven p orbitals, which aren't counted, often outweigh it.", "The isomer shift is against Ir metal, from the density at the nucleus by a straight line that is fitted to the measured shifts of 7 sites. So few sites make the known error itself unsure, and five of them are complex ions, which we calculated in salts of our own choice.", "The remaining notes are on the crystal's structure and ground state.", "Spin–orbit coupling takes the ground state's density of states at the Fermi level from 0.14 to 0.11 per eV per atom."]}, "run_times": {"this_property": ["r²SCAN single point with electric field gradients (12 atoms, 1,152 k-points): 3.3 min on 4 vCPUs (Intel Xeon).", "r²SCAN single point with electric field gradients on a coarser k-mesh as a check (12 atoms, 540 k-points): 34 s on 4 vCPUs (Intel Xeon).", "r²SCAN single point (12 atoms, 540 k-points): 65 s on 4 vCPUs (Intel Xeon).", "Together these used 20 vCPU-minutes."]}}